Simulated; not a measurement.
{"formula": "KCeMnTe3", "space_group": "Cmcm", "property": "band gap", "method": {"name": "HSE06, without phonons or spin–orbit coupling", "program": "dft", "known_error": "In our tests on 44 magnetic insulators of 3d metals, HSE06 missed the measured gap, mostly an edge of absorption, by 0.7 eV on average, and was usually too wide."}, "notes": ["Whether the gap is direct is judged in the zone of the magnetic cell, which is twice as large as the crystal's primitive cell and folds its bands.", "Spin–orbit coupling, which is left out, splits a partly filled f shell, and may change this gap markedly.", "The remaining notes are on the crystal's structure and ground state.", "r²SCAN leaves the 4f electron of trivalent Ce at the Fermi level, which can make an insulator a metal. A partly filled 4f shell has several states in r²SCAN, and a calculation can end in one that is up to 0.1 eV per atom above the lowest.", "r²SCAN+rVV10 can choose the wrong magnetic order, or give one to a crystal that really has none."], "structure": {"cell": {"a": 4.538, "b": 15.238, "c": 12.098}, "sites": [["K", "4c", 0, 0.2508, 0.25], ["Ce", "4a", 0, 0, 0], ["Mn", "4c", 0, 0.5354, 0.25], ["Te", "4c", 0, 0.9297, 0.25], ["Te", "8f", 0, 0.3632, 0.5673]], "relaxed_in": "r²SCAN+rVV10", "starting_structure": "a calculated one from the Open Quantum Materials Database"}, "values": {"band_gap_eV": 2.31, "gap_type": "indirect", "least_direct_gap_eV": 2.45, "band_gap_with_spin_orbit_eV": null}, "ground_state": {"method": "r²SCAN+rVV10", "program": "dft", "energy_above_hull_meV_per_atom": 11, "band_gap_eV": 0.98, "band_gap_with_spin_orbit_eV": 0.94, "magnetic_order": "antiferromagnetic"}, "notes_on_the_results": {"notes": ["HSE06 with spin–orbit coupling isn't set up here for magnets. The change that the coupling makes in r²SCAN+rVV10 would leave a gap of 2.26 eV, but what it does to this partly filled shell there needn't hold in HSE06."]}, "run_times": {"this_property": ["HSE06 single point with band energies (24 atoms, 12 k-points, bands at 10 k-points, spin-polarised): 75 min on 32 vCPUs (Intel Xeon)."]}}